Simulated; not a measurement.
{"material": "GaN with Sc on 45.8% of the cation sites, stress-free", "series": ["GaN with n Sc on cation sites, in a cell of 48 formula units, stress-free: the number n changes"], "method": "Plane-wave PAW DFT in our DFT code, with static nuclei, in a neutral periodic cell of 48 formula units, Ga26Sc22N48. Structures were searched with the learned potential PET-MAD, which also proposed the steps, and relaxed on r²SCAN+rVV10's forces at the k-point (¼, ¼, ¼). Values in r²SCAN, PBEsol and LDA are each relaxed again in that functional, on its own lattice, and HSE06's are single points on the r²SCAN+rVV10 structures. Energies, gaps and charges are taken on four k-points that include Γ, after a search for lower electronic states, which also tries spin in the main method, and in the others if the gap is narrow. A gap is between the last filled and the first empty level there, a defect's included. The smooth cutoff is centred at 570 eV, or 510 eV in HSE06. The cell's size and c/a are free, and it keeps its hexagonal or cubic shape. The cations are in one fixed quasi-random arrangement. Coordinations are Hoppe's effective ones, with their weighted bond lengths. The layered structure is the wurtzite's own cell, relaxed with each column's mean buckling held at zero, so it needn't be a minimum. Rock salt and zinc blende have a quasi-random arrangement of their own. Two cells' levels are lined up by the mean electrostatic potential at their N atoms. There is no vibrational, surface or interface energy.", "known_errors": ["The checks against measurements give mean differences, for r²SCAN+rVV10 unless another method is named. Our marks were set beforehand. A value's is in brackets, and changes between compositions or stresses have to be within 50% of their size, with 80% going the right way.", "The lattice constant a, against AlScN and GaScN films: 0.8% off on 13 values (mark 1%); the changes are 31% off; 9 of 9 go the right way. This met our marks.", "The ratio c/a, against AlScN, AlBN, GaScN and ZnMgO films: 0.9% off on 20 values (mark 1.5%); the changes are 33% off; 12 of 12 go the right way. This met our marks.", "The HSE06 gap, against AlScN, AlBN, AlYN and ZnMgO films: 12% off on 13 values (mark 10%); the changes are 39% off; 7 of 8 go the right way. This missed our marks.", "The dopant's share past which rock salt is lower than wurtzite, against where it first appears in films: 33% off on 4 values (mark 25%). This missed our marks. It's 49% against 35 to 40% in AlScN, 37% against 58% in ZnMgO, and 19% against 30% in AlCrN.", "Other dopants weren't checked, nor the effects of vacancies or strain.", "VASP's r²SCAN+rVV10 differs by 1% on 7 energies (of 339 meV per formula unit on average).", "In undoped crystals, on 33 energies (of 350 meV per formula unit on average), the differences from the RPA are 3% for r²SCAN+rVV10, 5% for r²SCAN, 9% for PBEsol, 6% for LDA and 4% for HSE06.", "A doped cell's stress-free phases are searched twice, the second time harder. So a lower form may remain.", "Another quasi-random arrangement of the dopants changed 36 energies between phases by 5% on average, and 27 meV per formula unit at most."], "energy_over_the_wurtzite_phase_meV_per_formula_unit": {"layered hexagonal (held flat)": {"r²SCAN+rVV10": 107.5, "r²SCAN": 119.9, "PBEsol": 92.9, "LDA": 87.1, "HSE06": 117.5, "methods_agree_on_the_sign": "yes"}, "rock salt": {"r²SCAN+rVV10": 182.2, "r²SCAN": 238.5, "PBEsol": 166.2, "LDA": 147.7, "HSE06": 241.8, "methods_agree_on_the_sign": "yes"}, "zinc blende": {"r²SCAN+rVV10": 82.0, "r²SCAN": 80.5, "PBEsol": 77.4, "LDA": 79.6, "HSE06": 85.0, "methods_agree_on_the_sign": "yes"}}, "lowest_of_these": {"r²SCAN+rVV10": "wurtzite", "r²SCAN": "wurtzite", "PBEsol": "wurtzite", "LDA": "wurtzite", "HSE06": "wurtzite"}, "changes": {"from": "GaN, stress-free", "the layered hexagonal (held flat) phase's energy over the wurtzite phase's, in meV per formula unit": {"r²SCAN+rVV10": -382.7, "r²SCAN": -375.5, "PBEsol": -375.2, "LDA": -399.9, "HSE06": -372.2, "methods_agree_on_the_sign": "yes"}, "the rock salt phase's energy over the wurtzite phase's, in meV per formula unit": {"r²SCAN+rVV10": -709.1, "r²SCAN": -708.6, "PBEsol": -694.3, "LDA": -732.9, "HSE06": -713.3, "methods_agree_on_the_sign": "yes"}, "the zinc blende phase's energy over the wurtzite phase's, in meV per formula unit": {"r²SCAN+rVV10": 68.3, "r²SCAN": 66.5, "PBEsol": 65.8, "LDA": 68.8, "HSE06": 66.1, "methods_agree_on_the_sign": "yes"}, "the wurtzite phase's gap, in eV": {"r²SCAN+rVV10": 0.72, "r²SCAN": 0.75, "PBEsol": 0.76, "LDA": 0.69, "HSE06": 0.63, "methods_agree_on_the_sign": "yes"}, "the wurtzite phase's last filled and first empty levels, in eV": {"HSE06": [-0.81, -0.18]}}, "phases": {"wurtzite": {"search": "PET-MAD relaxed 51 starts, of which 51 kept this phase, and r²SCAN+rVV10 refined 2.", "r²SCAN+rVV10": {"a_A": 3.353, "c_A": 5.161, "c_over_a": 1.539, "mean_u": 0.3928, "least_and_most_buckling_of_a_column_A": [0.43, 0.63], "volume_per_cation_site_A3": 25.13, "by_element": {"Ga": {"coordination": 4.0, "bond_A": 1.967, "bader_charge_e": 1.64}, "Sc": {"coordination": 4.0, "bond_A": 2.08, "bader_charge_e": 1.88}, "N": {"coordination": 3.9, "bond_A": 2.011, "bader_charge_e": -1.75}}}, "r²SCAN": {"a_A": 3.356, "c_A": 5.187}, "PBEsol": {"a_A": 3.351, "c_A": 5.158}, "LDA": {"a_A": 3.324, "c_A": 5.097}, "gap_eV": {"r²SCAN+rVV10": 3.09, "r²SCAN": 3.11, "PBEsol": 2.65, "LDA": 2.82, "HSE06": 3.89}}, "layered hexagonal (held flat)": {"r²SCAN+rVV10": {"a_A": 3.505, "c_A": 4.509, "c_over_a": 1.286, "mean_u": 0.5, "least_and_most_buckling_of_a_column_A": [0.0, 0.0], "volume_per_cation_site_A3": 23.99, "by_element": {"Ga": {"coordination": 4.2, "bond_A": 2.018, "bader_charge_e": 1.66}, "Sc": {"coordination": 4.7, "bond_A": 2.132, "bader_charge_e": 1.89}, "N": {"coordination": 4.4, "bond_A": 2.068, "bader_charge_e": -1.77}}}, "r²SCAN": {"a_A": 3.51, "c_A": 4.526}, "PBEsol": {"a_A": 3.505, "c_A": 4.496}, "LDA": {"a_A": 3.476, "c_A": 4.449}, "gap_eV": {"r²SCAN+rVV10": 1.97, "r²SCAN": 1.98, "PBEsol": 1.57, "LDA": 1.53, "HSE06": 2.77}, "last_filled_and_first_empty_levels'_shifts_from_the_wurtzite_phase_eV": {"HSE06": [0.93, -0.19]}}, "rock salt": {"search": "PET-MAD relaxed 51 starts, of which 51 kept this phase, and r²SCAN+rVV10 refined 2.", "r²SCAN+rVV10": {"a_A": 4.352, "volume_per_cation_site_A3": 20.6, "by_element": {"Ga": {"coordination": 5.9, "bond_A": 2.148, "bader_charge_e": 1.68}, "Sc": {"coordination": 5.9, "bond_A": 2.2, "bader_charge_e": 1.91}, "N": {"coordination": 5.9, "bond_A": 2.17, "bader_charge_e": -1.79}}}, "r²SCAN": {"a_A": 4.361}, "PBEsol": {"a_A": 4.347}, "LDA": {"a_A": 4.309}, "gap_eV": {"r²SCAN+rVV10": 1.84, "r²SCAN": 1.86, "PBEsol": 1.39, "LDA": 1.34, "HSE06": 2.63}, "last_filled_and_first_empty_levels'_shifts_from_the_wurtzite_phase_eV": {"HSE06": [0.72, -0.54]}}, "zinc blende": {"search": "PET-MAD relaxed 51 starts, of which 51 kept this phase, and r²SCAN+rVV10 refined 2.", "r²SCAN+rVV10": {"a_A": 4.661, "volume_per_cation_site_A3": 25.32, "by_element": {"Ga": {"coordination": 4.0, "bond_A": 1.969, "bader_charge_e": 1.61}, "Sc": {"coordination": 4.0, "bond_A": 2.08, "bader_charge_e": 1.87}, "N": {"coordination": 3.9, "bond_A": 2.012, "bader_charge_e": -1.73}}}, "r²SCAN": {"a_A": 4.671}, "PBEsol": {"a_A": 4.658}, "LDA": {"a_A": 4.615}, "gap_eV": {"r²SCAN+rVV10": 3.09, "r²SCAN": 3.1, "PBEsol": 2.65, "LDA": 2.73, "HSE06": 3.92}, "last_filled_and_first_empty_levels'_shifts_from_the_wurtzite_phase_eV": {"HSE06": [-0.22, -0.18]}}}, "r²SCAN+rVV10_structure_of_the_wurtzite_phase": {"cell_A": [[10.059, 0.0, 0.0], [0.0, 11.615, 0.0], [0.0, 0.0, 10.323]], "fractional_positions": {"Ga": "0.9950 0.0051 0.9990; 0.1656 0.2436 0.9999; 0.9952 0.0034 0.5055; 0.1544 0.2526 0.5050; 0.9954 0.1683 0.7542; 0.1597 0.4121 0.7542; 0.9950 0.6649 0.2563; 0.9927 0.4955 0.5084; 0.9953 0.6675 0.7480; 0.1614 0.9211 0.7550; 0.3363 0.1729 0.2595; 0.5027 0.4123 0.2597; 0.5103 0.2488 0.5063; 0.5083 0.9207 0.2550; 0.5037 0.9184 0.7492; 0.8344 0.2502 0.9990; 0.6749 0.0017 0.5065; 0.8339 0.2495 0.5089; 0.6748 0.1650 0.7529; 0.8328 0.4150 0.7528; 0.6659 0.4949 0.0003; 0.8324 0.9131 0.2564; 0.6781 0.4997 0.5050; 0.8327 0.7478 0.5036; 0.6772 0.6662 0.7558; 0.8390 0.9181 0.7478", "Sc": "0.9972 0.1635 0.2482; 0.1606 0.4121 0.2443; 0.9952 0.4969 0.9884; 0.1608 0.7520 0.9949; 0.1599 0.9204 0.2432; 0.1541 0.7543 0.4992; 0.3351 0.0067 0.0012; 0.5011 0.2531 0.9946; 0.3344 0.0029 0.4874; 0.3292 0.1665 0.7362; 0.5080 0.4175 0.7376; 0.3360 0.4948 0.0002; 0.5022 0.7507 0.9892; 0.3334 0.6689 0.2535; 0.3285 0.4917 0.4930; 0.5113 0.7530 0.5048; 0.3290 0.6663 0.7423; 0.6750 0.0000 0.9935; 0.6660 0.1637 0.2515; 0.8291 0.4178 0.2502; 0.8391 0.7524 0.9970; 0.6680 0.6664 0.2452", "N": "0.9840 0.9962 0.1873; 0.1740 0.2390 0.1899; 0.9944 0.1658 0.4510; 0.1481 0.4116 0.4451; 0.9998 0.0047 0.6952; 0.1502 0.2535 0.6932; 0.9981 0.1684 0.9455; 0.1656 0.4039 0.9467; 0.9951 0.5083 0.1888; 0.1567 0.7460 0.2021; 0.9873 0.6569 0.4477; 0.1531 0.9255 0.4420; 0.9978 0.4999 0.7018; 0.1540 0.7577 0.7031; 0.9991 0.6648 0.9338; 0.1587 0.9276 0.9489; 0.3444 0.0076 0.2113; 0.4940 0.2533 0.1997; 0.3323 0.1834 0.4554; 0.5160 0.4125 0.4547; 0.3321 0.9886 0.6936; 0.5134 0.2421 0.6966; 0.3269 0.1727 0.9359; 0.5079 0.4209 0.9362; 0.3402 0.4942 0.2103; 0.4991 0.7609 0.1960; 0.3331 0.6697 0.4604; 0.5160 0.9241 0.4455; 0.3215 0.4911 0.6957; 0.5131 0.7510 0.7090; 0.3301 0.6644 0.9458; 0.5016 0.9216 0.9369; 0.6717 0.9913 0.1957; 0.8320 0.2510 0.1874; 0.6725 0.1652 0.4535; 0.8341 0.4112 0.4533; 0.6721 0.0000 0.6978; 0.8339 0.2505 0.6982; 0.6762 0.1706 0.9431; 0.8223 0.4093 0.9421; 0.6544 0.4946 0.1896; 0.8414 0.7533 0.1986; 0.6769 0.6602 0.4464; 0.8352 0.9151 0.4487; 0.6827 0.5077 0.6931; 0.8347 0.7531 0.6951; 0.6735 0.6562 0.9472; 0.8456 0.9207 0.9334"}}, "run_times": ["one phase's search with PET-MAD, and its r²SCAN+rVV10 relaxations in our DFT code, 3 runs (96 atoms): 127 to 157 s each on 4 vCPUs (AMD EPYC).", "one phase's search with PET-MAD, and its r²SCAN+rVV10 relaxations in our DFT code, 3 runs (96 atoms): 139 to 202 s each on 8 vCPUs (AMD EPYC).", "one route's r²SCAN+rVV10 relaxations and elastic bands in our DFT code, with starts and steps from PET-MAD (96 atoms): 815 s on 4 vCPUs (AMD EPYC).", "r²SCAN+rVV10 single points in our DFT code, with a search for lower electronic states and Bader charges (96 atoms): 665 s on 8 vCPUs (AMD EPYC).", "the phases, bands and saddle relaxed again in r²SCAN, in our DFT code, with steps from PET-MAD (96 atoms): 766 s on 4 vCPUs (AMD EPYC).", "r²SCAN single points in our DFT code, with a search for lower electronic states (96 atoms): 470 s on 8 vCPUs (AMD EPYC).", "the phases, bands and saddle relaxed again in PBEsol, in our DFT code, with steps from PET-MAD (96 atoms): 473 s on 4 vCPUs (AMD EPYC).", "PBEsol single points in our DFT code, with a search for lower electronic states (96 atoms): 76 s on 8 vCPUs (AMD EPYC).", "the phases, bands and saddle relaxed again in LDA, in our DFT code, with steps from PET-MAD (96 atoms): 511 s on 4 vCPUs (AMD EPYC).", "LDA single points in our DFT code, with a search for lower electronic states (96 atoms): 73 s on 8 vCPUs (AMD EPYC).", "HSE06 single points in our DFT code, with a search for lower electronic states (96 atoms): 42 s on one H200."]}